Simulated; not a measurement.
{"formula": "CsCoCl3·2H2O", "space_group": "Pcca", "property": "dielectric response", "method": {"name": "r²SCAN+U (U = 2.3 eV on Co) finite displacements for the vibrations and the Born charges, by forces and Berry phases, and HSE06 perturbation theory for the electronic permittivity, at 0 K, in its magnetic order", "program": "dft", "known_error": "In our tests of this method on magnetic insulators in which HSE06 gave a value, most of them with a U, the electronic permittivity was typically 5% from the measured one (12 crystals, whose mean errors reached 10%), and the static one typically 7% (15, many measured at room temperature, whose mean errors reached 21%), but no tested crystal was molecular or hydrogen-bonded."}, "notes": ["Perturbation theory here doesn't take r²SCAN with spin, so the electronic permittivity is HSE06's, on the same structure.", "Harmonic stretches of bonds to H lie several per cent above the real ones.", "Any group that turns in the real crystal, and would add to the static permittivity, is held here in one orientation.", "The indices and the reflectance, at normal incidence, hold well below the gap and above the vibrations, and the polarisability is by Clausius and Mossotti's relation. A single permittivity is a mean over directions, and the single index and the reflectance follow from the mean electronic permittivity. The principal indices are listed lowest first, and the birefringence is their spread.", "Tensors have x along a and y in the plane of a and b, and a Born tensor is that of the atom at its site's listed position, with a row for each direction of the field. An element's sites are numbered in the structure's order.", "The listed frequencies are harmonic, at Γ and transverse, with each degenerate set given once. Stability away from Γ wasn't calculated.", "The remaining notes are on the crystal's structure and ground state.", "In our tests on five chlorides and bromides, the gap in r²SCAN with a U was up to 1.5 eV too narrow.", "r²SCAN+U can choose the wrong magnetic order, or give one to a crystal that really has none."], "structure": {"cell": {"a": 8.841, "b": 7.208, "c": 11.461}, "sites": [["Cs", "4d", 0.25, 0, 0.1476], ["Co", "4c", 0, 0.4779, 0.25], ["O", "8f", 0.0653, 0.3097, 0.8652], ["H", "8f", 0.0201, 0.3162, 0.9429], ["H", "8f", 0.1748, 0.3025, 0.8777], ["Cl", "4e", 0.25, 0.5, 0.1521], ["Cl", "8f", 0.0868, 0.241, 0.389]], "relaxed_in": "r²SCAN+U (U = 2.3 eV on Co)", "starting_structure": "a calculated one from the Materials Cloud three-dimensional crystals database, as copied in the data set Massive Atomic Diversity"}, "values": {"static_permittivity": 6.35, "electronic_permittivity": 2.69, "ionic_permittivity": 3.66, "refractive_index": 1.64, "principal_refractive_indices": [1.596, 1.638, 1.686], "birefringence": 0.09, "reflectance_below_the_gap": 0.059, "electronic_polarisability_Å3_per_formula_unit": 15.7, "static_permittivity_tensor": [[7.57, 0, 0], [0, 5.61, 0], [0, 0, 5.89]], "electronic_permittivity_tensor": [[2.84, 0, 0], [0, 2.55, 0], [0, 0, 2.68]], "born_charges_e": [{"site": "Cs", "mean": 1.34, "tensor": [[1.28, -0.1, 0], [-0.14, 1.53, 0], [0, 0, 1.19]]}, {"site": "Co", "mean": 2.09, "tensor": [[2.34, 0, -0.01], [0, 1.86, 0], [0.18, 0, 2.06]]}, {"site": "O", "mean": -1.16, "tensor": [[-1.4, 0.14, 0.12], [0.1, -0.97, 0.25], [0.16, 0.25, -1.13]]}, {"site": "H1", "mean": 0.59, "tensor": [[0.49, 0.06, -0.29], [0.09, 0.34, -0.13], [-0.34, -0.14, 0.95]]}, {"site": "H2", "mean": 0.6, "tensor": [[1.18, -0.15, 0], [-0.17, 0.35, 0.01], [-0.03, 0.03, 0.28]]}, {"site": "Cl1", "mean": -1.1, "tensor": [[-1.61, -0.14, 0], [-0.2, -0.83, 0], [0, 0, -0.86]]}, {"site": "Cl2", "mean": -1.19, "tensor": [[-1.27, 0.08, -0.02], [0.06, -1.0, 0.19], [-0.03, 0.19, -1.31]]}], "infrared_active_frequencies_cm-1": [34, 45, 52, 68, 73, 81, 93, 97, 110, 117, 122, 135, 139, 142, 156, 159, 161, 173, 183, 188, 198, 206, 213, 223, 225, 241, 246, 326, 334, 355, 501, 505, 528, 664, 664, 670, 717, 717, 763, 1626, 1629, 1636, 3431, 3446, 3455, 3498, 3504, 3523], "permittivity_that_each_adds": [0.48, 0.19, 0.34, 0.08, 0.0, 0.45, 0.12, 0.0, 0.0, 0.08, 0.02, 0.0, 0.02, 0.53, 0.19, 0.06, 0.04, 0.08, 0.02, 0.29, 0.06, 0.02, 0.01, 0.0, 0.0, 0.21, 0.02, 0.0, 0.02, 0.03, 0.0, 0.09, 0.02, 0.0, 0.11, 0.0, 0.0, 0.0, 0.0, 0.0, 0.0, 0.01, 0.0, 0.02, 0.0, 0.01, 0.0, 0.01], "other_optical_frequencies_cm-1": [29, 33, 41, 43, 43, 46, 49, 67, 69, 77, 78, 81, 83, 101, 107, 112, 114, 116, 122, 123, 125, 131, 137, 142, 150, 151, 153, 158, 162, 163, 171, 179, 183, 197, 198, 201, 209, 211, 212, 214, 223, 231, 235, 239, 242, 244, 335, 338, 354, 356, 359, 502, 507, 507, 515, 535, 671, 683, 685, 712, 718, 732, 732, 742, 744, 761, 1627, 1628, 1631, 1633, 1650, 3437, 3439, 3442, 3444, 3451, 3495, 3497, 3517, 3523, 3544], "highest_polar_longitudinal_frequency_cm-1": 3549}, "ground_state": {"method": "r²SCAN+U", "program": "dft", "energy_above_hull_meV_per_atom": 0, "magnetic_order": "antiferromagnetic"}, "notes_on_the_results": {"notes": ["Of the 3.66 that the ions add to the mean permittivity, 0.53 comes from the vibration at 142 cm⁻¹ (kinetic energy 44% Co, 38% Cl and 13% O), 0.48 from that at 34 cm⁻¹ (80% Cs and 10% Cl) and 0.45 from that at 81 cm⁻¹ (60% Cs and 23% Cl). The polar vibrations' mean frequency, weighted by what each adds and taken over inverse squares, is 68 cm⁻¹.", "The lowest optical vibration's kinetic energy is 84% Cs, and the highest one's 93% H.", "The structure's symmetry forbids piezoelectricity.", "A comparison in PBEsol, with a U of 3.32 eV on Co, on the crystal relaxed again, gave no result. One of its runs stopped before its end. That relaxation, and any run in PBEsol with phonons or Berry phases, count in this record's times, but not in its values."]}, "run_times": {"this_property": ["r²SCAN+U finite-difference Γ-point phonons with their ground state (44 atoms, 18 k-points, spin-polarised): 23 min on 16 vCPUs (AMD EPYC).", "r²SCAN+U single point with Berry-phase polarisation, 34 runs (44 atoms, 24 k-points, spin-polarised): 15 s to 1.9 min each on 16 vCPUs, summing to 39 min.", "HSE06 single point (44 atoms, 4 k-points, spin-polarised): 41 s on 16 vCPUs (AMD EPYC).", "HSE06 DFPT permittivity and Born charges with their ground state (44 atoms, 4 k-points, further k-points of its own for the field's response, spin-polarised): 11 min on 32 vCPUs (Intel Xeon).", "PBEsol+U single point, 2 runs (44 atoms, 18 k-points, spin-polarised): 58 to 61 s each on 4 vCPUs (AMD EPYC).", "PBEsol+U single point (44 atoms, 72 k-points, spin-polarised): 42 s on 16 vCPUs (AMD EPYC).", "PBEsol+U search for the lowest filling of the orbitals (44 atoms, 4 k-points, spin-polarised, light settings): 4.6 min on 4 vCPUs (AMD EPYC).", "PBEsol+U relaxation (44 atoms, 18 k-points, spin-polarised, 7 steps): 43 s on 16 vCPUs (AMD EPYC).", "PBEsol+U single point with band energies, 2 runs (44 atoms, 72 k-points, spin-polarised): 67 s (bands at 16 k-points) and 73 s (bands at 44 k-points) on 16 vCPUs (AMD EPYC).", "PBEsol+U DFPT Γ-point phonons, permittivity and Born charges with their ground state, unfinished (44 atoms, 24 k-points, spin-polarised): 80 min on 16 vCPUs (Intel Xeon).", "Together these used 45 vCPU-hours."]}}